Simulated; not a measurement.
{"series": "H₂ splitting across Si–O in amorphous films", "what_changes": "the film", "about": "These values are gathered from the members' own records, and the series may have further members that aren't given here. A pair of members is compared in the methods that have both. The methods disagree on it if two put it in opposite orders, each by more than any stated margin, and it's otherwise too close to tell if one is within that margin. Signs are counted likewise. A percentage is null where the mean size is within the margin. Agreement between methods doesn't show that they're right.", "quantities": [{"quantity": "the lowest top over the free gas, in eV", "methods_and_checks": ["Plane-wave PAW DFT in VASP 6.6.1, at Γ, in periodic amorphous cells with no surface, which a learned potential quenched or annealed and DFT relaxed. The learned potential PET-MAD searched the bonds, and r²SCAN+rVV10 repeated a few. The other methods are single points at its structures. A molecule H–Y splits across a bond M–X, to give M–Y and X–H. It reacts, with no second one to help it, and energies have no zero-point term. A top is a path's highest saddle, and its barrier counts from the lowest minimum found before it, inside the film. A lowest value is among the few bonds that DFT repeated, and a typical one is a mean over about three near the potential's median. Energies over the free gas include the strain of making room in a cell of fixed volume, which a surface would spare, and which can outweigh the bonds' own energies in a dense film or for a large molecule. At a metal, Y usually ends among several cations, of which M is only one and needn't be the nearest, so a film's different bonds can give much the same products. In a silicate X may have no second Si, so that the reaction there cuts no bridge between two Si. These reactions missed our thin check against measurements: the lowest energies of reaction were about 1.1 eV (530%) too low, the measured ones lay between our lowest and typical ones, and one of three orders was wrong. In small molecules all four functionals put such tops about 0.2 eV (15%) under CCSD(T)'s, so their agreement doesn't bound the error. A typical value is also unsure by about 0.2 eV (11 to 27%), from the choice of bonds. In films with a metal, a harder search moved values by up to 0.4 eV (about half their size), and a large molecule's typical ones by far more."], "members": [{"member": "amorphous Al₂SiO₅", "note": "M and X stay bonded.", "r²SCAN+rVV10": 1.42, "r²SCAN": 1.58, "rev-vdW-DF2": 1.26, "PBE0-D3(BJ)": 1.42}, {"member": "amorphous HfSiO₄", "note": "M and X stay bonded.", "r²SCAN+rVV10": 1.46, "r²SCAN": 1.58, "rev-vdW-DF2": 1.44, "PBE0-D3(BJ)": 1.43}, {"member": "amorphous Hf₂Si₂O₅N₂", "note": "M and X stay bonded. The path's stretches weren't all joined by saddles' own descents, so it may have a further hump.", "r²SCAN+rVV10": 1.26, "r²SCAN": 1.43, "rev-vdW-DF2": 1.17, "PBE0-D3(BJ)": 1.23}, {"member": "amorphous La₂Si₂O₇", "note": "M and X stay bonded.", "r²SCAN+rVV10": 1.2, "r²SCAN": 1.34, "rev-vdW-DF2": 1.3, "PBE0-D3(BJ)": 1.07}, {"member": "amorphous MgSiO₃", "r²SCAN+rVV10": 1.6, "r²SCAN": 1.72, "rev-vdW-DF2": 1.56, "PBE0-D3(BJ)": 1.51}, {"member": "amorphous SiOCN with 11% H", "r²SCAN+rVV10": 1.71, "r²SCAN": 1.8, "rev-vdW-DF2": 1.76, "PBE0-D3(BJ)": 1.63}, {"member": "amorphous SiO₂", "r²SCAN+rVV10": 1.96, "r²SCAN": 2.06, "rev-vdW-DF2": 1.98, "PBE0-D3(BJ)": 1.93}, {"member": "amorphous SiO₂ of low density", "r²SCAN+rVV10": 1.99, "r²SCAN": 2.06, "rev-vdW-DF2": 1.94, "PBE0-D3(BJ)": 1.94}, {"member": "amorphous SiO₂ of ordinary density, built by bond switching", "note": "M and X stay bonded.", "r²SCAN+rVV10": 1.85, "r²SCAN": 1.95, "rev-vdW-DF2": 1.83, "PBE0-D3(BJ)": 1.81}, {"member": "amorphous SiO₂ with one OH group to six Si", "r²SCAN+rVV10": 2.05, "r²SCAN": 2.12, "rev-vdW-DF2": 2.04, "PBE0-D3(BJ)": 1.99}, {"member": "amorphous SiOₓ with x = 1.5", "r²SCAN+rVV10": 1.81, "r²SCAN": 1.91, "rev-vdW-DF2": 1.78, "PBE0-D3(BJ)": 1.78}, {"member": "amorphous SiOₓ with x = 1.75", "r²SCAN+rVV10": 1.81, "r²SCAN": 1.91, "rev-vdW-DF2": 1.84, "PBE0-D3(BJ)": 1.75}, {"member": "amorphous Si₂N₂O", "note": "M and X stay bonded.", "r²SCAN+rVV10": 1.57, "r²SCAN": 1.7, "rev-vdW-DF2": 1.58, "PBE0-D3(BJ)": 1.52}, {"member": "amorphous Si₄O₅N₂", "r²SCAN+rVV10": 1.34, "r²SCAN": 1.45, "rev-vdW-DF2": 1.45, "PBE0-D3(BJ)": 1.28}, {"member": "amorphous Zn₂SiO₄", "note": "The path's stretches weren't all joined by saddles' own descents, so it may have a further hump.", "r²SCAN+rVV10": 1.16, "r²SCAN": 1.31, "rev-vdW-DF2": 1.07, "PBE0-D3(BJ)": 1.14}, {"member": "amorphous ZrSiO₄", "note": "M and X stay bonded.", "r²SCAN+rVV10": 1.34, "r²SCAN": 1.46, "rev-vdW-DF2": 1.36, "PBE0-D3(BJ)": 1.28}, {"member": "amorphous silicon oxycarbide with 9% C and no H", "r²SCAN+rVV10": 1.45, "r²SCAN": 1.54, "rev-vdW-DF2": 1.49, "PBE0-D3(BJ)": 1.38}, {"member": "borophosphosilicate glass with three B and two P to 14 Si", "note": "The path's stretches weren't all joined by saddles' own descents, so it may have a further hump.", "r²SCAN+rVV10": 1.64, "r²SCAN": 1.76, "rev-vdW-DF2": 1.6, "PBE0-D3(BJ)": 1.61}, {"member": "borosilicate glass with four B to 15 Si", "r²SCAN+rVV10": 2.11, "r²SCAN": 2.2, "rev-vdW-DF2": 2.1, "PBE0-D3(BJ)": 2.08}, {"member": "densified amorphous SiO₂", "r²SCAN+rVV10": 1.73, "r²SCAN": 1.82, "rev-vdW-DF2": 1.8, "PBE0-D3(BJ)": 1.65}, {"member": "fluorosilicate glass (SiOF) with 7% F", "r²SCAN+rVV10": 2.24, "r²SCAN": 2.31, "rev-vdW-DF2": 2.1, "PBE0-D3(BJ)": 2.18}, {"member": "organosilicate glass (SiCOH) with CH₂ as a quarter of its bridges", "r²SCAN+rVV10": 2.17, "r²SCAN": 2.26, "rev-vdW-DF2": 2.1, "PBE0-D3(BJ)": 2.11}, {"member": "organosilicate glass (SiCOH) with one methyl group to each Si", "r²SCAN+rVV10": 2.45, "r²SCAN": 2.53, "rev-vdW-DF2": 2.35, "PBE0-D3(BJ)": 2.39}, {"member": "organosilicate glass (SiCOH) with one methyl group to three Si", "r²SCAN+rVV10": 2.11, "r²SCAN": 2.2, "rev-vdW-DF2": 2.08, "PBE0-D3(BJ)": 2.05}, {"member": "organosilicate glass (SiCOH) with two methyl groups to three Si", "r²SCAN+rVV10": 2.42, "r²SCAN": 2.5, "rev-vdW-DF2": 2.35, "PBE0-D3(BJ)": 2.36}, {"member": "phosphosilicate glass with one P to eight Si", "r²SCAN+rVV10": 2.01, "r²SCAN": 2.1, "rev-vdW-DF2": 1.98, "PBE0-D3(BJ)": 1.98}, {"member": "porous organosilicate glass (SiCOH) with two methyl groups to three Si", "r²SCAN+rVV10": 2.49, "r²SCAN": 2.57, "rev-vdW-DF2": 2.43, "PBE0-D3(BJ)": 2.45}], "agreement": {"margin": 0.1, "all methods": {"on_each_member's_sign": {"agree": 27, "disagree": 0}, "on_each_pair's_order": {"agree": 286, "disagree": 2, "too_close_to_tell": 63}}, "r²SCAN against r²SCAN+rVV10": {"on_each_member's_sign": {"agree": 27, "disagree": 0}, "on_each_pair's_order": {"agree": 305, "disagree": 0, "too_close_to_tell": 46}, "mean_difference": 0.104, "mean_absolute_difference_as_percent_of_the_mean_size": 5.8, "mean_absolute_difference_in_changes_between_members_as_percent_of_their_mean_size": 6.6}, "rev-vdW-DF2 against r²SCAN+rVV10": {"on_each_member's_sign": {"agree": 27, "disagree": 0}, "on_each_pair's_order": {"agree": 294, "disagree": 0, "too_close_to_tell": 57}, "mean_difference": -0.0226, "mean_absolute_difference_as_percent_of_the_mean_size": 3.1, "mean_absolute_difference_in_changes_between_members_as_percent_of_their_mean_size": 16.5}, "PBE0-D3(BJ) against r²SCAN+rVV10": {"on_each_member's_sign": {"agree": 27, "disagree": 0}, "on_each_pair's_order": {"agree": 303, "disagree": 0, "too_close_to_tell": 48}, "mean_difference": -0.0519, "mean_absolute_difference_as_percent_of_the_mean_size": 2.9, "mean_absolute_difference_in_changes_between_members_as_percent_of_their_mean_size": 6.1}}}, {"quantity": "the barrier at the bond with the lowest top, in eV", "methods_and_checks": ["Plane-wave PAW DFT in VASP 6.6.1, at Γ, in periodic amorphous cells with no surface, which a learned potential quenched or annealed and DFT relaxed. The learned potential PET-MAD searched the bonds, and r²SCAN+rVV10 repeated a few. The other methods are single points at its structures. A molecule H–Y splits across a bond M–X, to give M–Y and X–H. It reacts, with no second one to help it, and energies have no zero-point term. A top is a path's highest saddle, and its barrier counts from the lowest minimum found before it, inside the film. A lowest value is among the few bonds that DFT repeated, and a typical one is a mean over about three near the potential's median. Energies over the free gas include the strain of making room in a cell of fixed volume, which a surface would spare, and which can outweigh the bonds' own energies in a dense film or for a large molecule. At a metal, Y usually ends among several cations, of which M is only one and needn't be the nearest, so a film's different bonds can give much the same products. In a silicate X may have no second Si, so that the reaction there cuts no bridge between two Si. These reactions missed our thin check against measurements: the lowest energies of reaction were about 1.1 eV (530%) too low, the measured ones lay between our lowest and typical ones, and one of three orders was wrong. In small molecules all four functionals put such tops about 0.2 eV (15%) under CCSD(T)'s, so their agreement doesn't bound the error. A typical value is also unsure by about 0.2 eV (11 to 27%), from the choice of bonds. In films with a metal, a harder search moved values by up to 0.4 eV (about half their size), and a large molecule's typical ones by far more."], "members": [{"member": "amorphous Al₂SiO₅", "note": "M and X stay bonded.", "r²SCAN+rVV10": 1.34, "r²SCAN": 1.38, "rev-vdW-DF2": 1.14, "PBE0-D3(BJ)": 1.37}, {"member": "amorphous HfSiO₄", "note": "M and X stay bonded.", "r²SCAN+rVV10": 1.27, "r²SCAN": 1.28, "rev-vdW-DF2": 1.17, "PBE0-D3(BJ)": 1.27}, {"member": "amorphous Hf₂Si₂O₅N₂", "note": "M and X stay bonded. The path's stretches weren't all joined by saddles' own descents, so it may have a further hump.", "r²SCAN+rVV10": 0.79, "r²SCAN": 0.83, "rev-vdW-DF2": 0.65, "PBE0-D3(BJ)": 0.82}, {"member": "amorphous La₂Si₂O₇", "note": "M and X stay bonded.", "r²SCAN+rVV10": 1.3, "r²SCAN": 1.31, "rev-vdW-DF2": 1.33, "PBE0-D3(BJ)": 1.17}, {"member": "amorphous MgSiO₃", "r²SCAN+rVV10": 1.69, "r²SCAN": 1.7, "rev-vdW-DF2": 1.61, "PBE0-D3(BJ)": 1.64}, {"member": "amorphous SiOCN with 11% H", "r²SCAN+rVV10": 1.83, "r²SCAN": 1.83, "rev-vdW-DF2": 1.88, "PBE0-D3(BJ)": 1.79}, {"member": "amorphous SiO₂", "r²SCAN+rVV10": 1.89, "r²SCAN": 1.88, "rev-vdW-DF2": 1.89, "PBE0-D3(BJ)": 1.87}, {"member": "amorphous SiO₂ of low density", "r²SCAN+rVV10": 2.08, "r²SCAN": 2.09, "rev-vdW-DF2": 2.06, "PBE0-D3(BJ)": 2.06}, {"member": "amorphous SiO₂ of ordinary density, built by bond switching", "note": "M and X stay bonded.", "r²SCAN+rVV10": 1.97, "r²SCAN": 1.98, "rev-vdW-DF2": 1.93, "PBE0-D3(BJ)": 1.94}, {"member": "amorphous SiO₂ with one OH group to six Si", "r²SCAN+rVV10": 2.16, "r²SCAN": 2.15, "rev-vdW-DF2": 2.16, "PBE0-D3(BJ)": 2.12}, {"member": "amorphous SiOₓ with x = 1.5", "r²SCAN+rVV10": 1.95, "r²SCAN": 1.96, "rev-vdW-DF2": 1.92, "PBE0-D3(BJ)": 1.94}, {"member": "amorphous SiOₓ with x = 1.75", "r²SCAN+rVV10": 1.91, "r²SCAN": 1.92, "rev-vdW-DF2": 1.94, "PBE0-D3(BJ)": 1.86}, {"member": "amorphous Si₂N₂O", "note": "M and X stay bonded.", "r²SCAN+rVV10": 1.69, "r²SCAN": 1.69, "rev-vdW-DF2": 1.69, "PBE0-D3(BJ)": 1.66}, {"member": "amorphous Si₄O₅N₂", "r²SCAN+rVV10": 1.03, "r²SCAN": 1.02, "rev-vdW-DF2": 1.06, "PBE0-D3(BJ)": 1.01}, {"member": "amorphous Zn₂SiO₄", "note": "The path's stretches weren't all joined by saddles' own descents, so it may have a further hump.", "r²SCAN+rVV10": 1.19, "r²SCAN": 1.23, "rev-vdW-DF2": 0.95, "PBE0-D3(BJ)": 1.23}, {"member": "amorphous ZrSiO₄", "note": "M and X stay bonded.", "r²SCAN+rVV10": 1.36, "r²SCAN": 1.37, "rev-vdW-DF2": 1.35, "PBE0-D3(BJ)": 1.35}, {"member": "amorphous silicon oxycarbide with 9% C and no H", "r²SCAN+rVV10": 1.57, "r²SCAN": 1.58, "rev-vdW-DF2": 1.63, "PBE0-D3(BJ)": 1.53}, {"member": "borophosphosilicate glass with three B and two P to 14 Si", "note": "The path's stretches weren't all joined by saddles' own descents, so it may have a further hump.", "r²SCAN+rVV10": 1.53, "r²SCAN": 1.55, "rev-vdW-DF2": 1.42, "PBE0-D3(BJ)": 1.49}, {"member": "borosilicate glass with four B to 15 Si", "r²SCAN+rVV10": 2.04, "r²SCAN": 2.03, "rev-vdW-DF2": 1.99, "PBE0-D3(BJ)": 2.02}, {"member": "densified amorphous SiO₂", "r²SCAN+rVV10": 1.68, "r²SCAN": 1.66, "rev-vdW-DF2": 1.71, "PBE0-D3(BJ)": 1.61}, {"member": "fluorosilicate glass (SiOF) with 7% F", "r²SCAN+rVV10": 2.26, "r²SCAN": 2.25, "rev-vdW-DF2": 2.08, "PBE0-D3(BJ)": 2.22}, {"member": "organosilicate glass (SiCOH) with CH₂ as a quarter of its bridges", "r²SCAN+rVV10": 2.28, "r²SCAN": 2.3, "rev-vdW-DF2": 2.24, "PBE0-D3(BJ)": 2.27}, {"member": "organosilicate glass (SiCOH) with one methyl group to each Si", "r²SCAN+rVV10": 2.55, "r²SCAN": 2.56, "rev-vdW-DF2": 2.47, "PBE0-D3(BJ)": 2.51}, {"member": "organosilicate glass (SiCOH) with one methyl group to three Si", "r²SCAN+rVV10": 2.2, "r²SCAN": 2.22, "rev-vdW-DF2": 2.19, "PBE0-D3(BJ)": 2.17}, {"member": "organosilicate glass (SiCOH) with two methyl groups to three Si", "r²SCAN+rVV10": 2.36, "r²SCAN": 2.37, "rev-vdW-DF2": 2.28, "PBE0-D3(BJ)": 2.33}, {"member": "phosphosilicate glass with one P to eight Si", "r²SCAN+rVV10": 2.12, "r²SCAN": 2.12, "rev-vdW-DF2": 2.09, "PBE0-D3(BJ)": 2.11}, {"member": "porous organosilicate glass (SiCOH) with two methyl groups to three Si", "r²SCAN+rVV10": 2.42, "r²SCAN": 2.44, "rev-vdW-DF2": 2.33, "PBE0-D3(BJ)": 2.4}], "agreement": {"margin": 0.1, "all methods": {"on_each_member's_sign": {"agree": 27, "disagree": 0}, "on_each_pair's_order": {"agree": 297, "disagree": 2, "too_close_to_tell": 52}}, "r²SCAN against r²SCAN+rVV10": {"on_each_member's_sign": {"agree": 27, "disagree": 0}, "on_each_pair's_order": {"agree": 314, "disagree": 0, "too_close_to_tell": 37}, "mean_difference": 0.00889, "mean_absolute_difference_as_percent_of_the_mean_size": 0.8, "mean_absolute_difference_in_changes_between_members_as_percent_of_their_mean_size": 3.2}, "rev-vdW-DF2 against r²SCAN+rVV10": {"on_each_member's_sign": {"agree": 27, "disagree": 0}, "on_each_pair's_order": {"agree": 299, "disagree": 1, "too_close_to_tell": 51}, "mean_difference": -0.0481, "mean_absolute_difference_as_percent_of_the_mean_size": 3.6, "mean_absolute_difference_in_changes_between_members_as_percent_of_their_mean_size": 16.4}, "PBE0-D3(BJ) against r²SCAN+rVV10": {"on_each_member's_sign": {"agree": 27, "disagree": 0}, "on_each_pair's_order": {"agree": 313, "disagree": 0, "too_close_to_tell": 38}, "mean_difference": -0.0259, "mean_absolute_difference_as_percent_of_the_mean_size": 1.9, "mean_absolute_difference_in_changes_between_members_as_percent_of_their_mean_size": 6.4}}}, {"quantity": "the lowest energy of reaction, in eV", "methods_and_checks": ["Plane-wave PAW DFT in VASP 6.6.1, at Γ, in periodic amorphous cells with no surface, which a learned potential quenched or annealed and DFT relaxed. The learned potential PET-MAD searched the bonds, and r²SCAN+rVV10 repeated a few. The other methods are single points at its structures. A molecule H–Y splits across a bond M–X, to give M–Y and X–H. It reacts, with no second one to help it, and energies have no zero-point term. A top is a path's highest saddle, and its barrier counts from the lowest minimum found before it, inside the film. A lowest value is among the few bonds that DFT repeated, and a typical one is a mean over about three near the potential's median. Energies over the free gas include the strain of making room in a cell of fixed volume, which a surface would spare, and which can outweigh the bonds' own energies in a dense film or for a large molecule. At a metal, Y usually ends among several cations, of which M is only one and needn't be the nearest, so a film's different bonds can give much the same products. In a silicate X may have no second Si, so that the reaction there cuts no bridge between two Si. These reactions missed our thin check against measurements: the lowest energies of reaction were about 1.1 eV (530%) too low, the measured ones lay between our lowest and typical ones, and one of three orders was wrong. In small molecules all four functionals put such tops about 0.2 eV (15%) under CCSD(T)'s, so their agreement doesn't bound the error. A typical value is also unsure by about 0.2 eV (11 to 27%), from the choice of bonds. In films with a metal, a harder search moved values by up to 0.4 eV (about half their size), and a large molecule's typical ones by far more."], "members": [{"member": "amorphous Al₂SiO₅", "r²SCAN+rVV10": 0.47, "r²SCAN": 0.56, "rev-vdW-DF2": 0.61, "PBE0-D3(BJ)": 0.31}, {"member": "amorphous HfSiO₄", "note": "M and X stay bonded.", "r²SCAN+rVV10": 0.2, "r²SCAN": 0.31, "rev-vdW-DF2": 0.26, "PBE0-D3(BJ)": 0.06}, {"member": "amorphous Hf₂Si₂O₅N₂", "r²SCAN+rVV10": 0.04, "r²SCAN": 0.19, "rev-vdW-DF2": 0.02, "PBE0-D3(BJ)": 0.06}, {"member": "amorphous La₂Si₂O₇", "r²SCAN+rVV10": 0.36, "r²SCAN": 0.5, "rev-vdW-DF2": 0.38, "PBE0-D3(BJ)": 0.38}, {"member": "amorphous MgSiO₃", "r²SCAN+rVV10": 0.35, "r²SCAN": 0.46, "rev-vdW-DF2": 0.21, "PBE0-D3(BJ)": 0.28}, {"member": "amorphous SiOCN with 11% H", "r²SCAN+rVV10": 0.03, "r²SCAN": 0.11, "rev-vdW-DF2": 0.19, "PBE0-D3(BJ)": -0.18}, {"member": "amorphous SiO₂", "r²SCAN+rVV10": 0.27, "r²SCAN": 0.35, "rev-vdW-DF2": 0.31, "PBE0-D3(BJ)": 0.15}, {"member": "amorphous SiO₂ of low density", "r²SCAN+rVV10": 0.42, "r²SCAN": 0.51, "rev-vdW-DF2": 0.55, "PBE0-D3(BJ)": 0.27}, {"member": "amorphous SiO₂ of ordinary density, built by bond switching", "r²SCAN+rVV10": 0.23, "r²SCAN": 0.31, "rev-vdW-DF2": 0.32, "PBE0-D3(BJ)": 0.12}, {"member": "amorphous SiO₂ with one OH group to six Si", "r²SCAN+rVV10": 0.58, "r²SCAN": 0.67, "rev-vdW-DF2": 0.54, "PBE0-D3(BJ)": 0.51}, {"member": "amorphous SiOₓ with x = 1.5", "r²SCAN+rVV10": 0.6, "r²SCAN": 0.7, "rev-vdW-DF2": 0.62, "PBE0-D3(BJ)": 0.52}, {"member": "amorphous SiOₓ with x = 1.75", "r²SCAN+rVV10": 0.39, "r²SCAN": 0.49, "rev-vdW-DF2": 0.48, "PBE0-D3(BJ)": 0.3}, {"member": "amorphous Si₂N₂O", "r²SCAN+rVV10": -0.08, "r²SCAN": 0.04, "rev-vdW-DF2": 0.0, "PBE0-D3(BJ)": -0.23}, {"member": "amorphous Si₄O₅N₂", "r²SCAN+rVV10": -0.19, "r²SCAN": -0.08, "rev-vdW-DF2": -0.06, "PBE0-D3(BJ)": -0.34}, {"member": "amorphous Zn₂SiO₄", "note": "H₂ might instead reduce the cations, with both H on O, which wasn't searched, and may end far lower.", "r²SCAN+rVV10": 0.22, "r²SCAN": 0.34, "rev-vdW-DF2": 0.28, "PBE0-D3(BJ)": 0.16}, {"member": "amorphous ZrSiO₄", "r²SCAN+rVV10": 0.48, "r²SCAN": 0.6, "rev-vdW-DF2": 0.52, "PBE0-D3(BJ)": 0.37}, {"member": "amorphous silicon oxycarbide with 9% C and no H", "r²SCAN+rVV10": -0.44, "r²SCAN": -0.37, "rev-vdW-DF2": -0.16, "PBE0-D3(BJ)": -0.67}, {"member": "borophosphosilicate glass with three B and two P to 14 Si", "note": "With the gas taken from the path's start, the film relaxes to a form 0.16 eV over its first, so energies over the bare film may be too high by as much, and the barrier off by as much.", "r²SCAN+rVV10": 0.49, "r²SCAN": 0.61, "rev-vdW-DF2": 0.45, "PBE0-D3(BJ)": 0.4}, {"member": "borosilicate glass with four B to 15 Si", "r²SCAN+rVV10": 0.51, "r²SCAN": 0.59, "rev-vdW-DF2": 0.58, "PBE0-D3(BJ)": 0.4}, {"member": "densified amorphous SiO₂", "r²SCAN+rVV10": 0.28, "r²SCAN": 0.4, "rev-vdW-DF2": 0.28, "PBE0-D3(BJ)": 0.24}, {"member": "fluorosilicate glass (SiOF) with 7% F", "r²SCAN+rVV10": 0.74, "r²SCAN": 0.83, "rev-vdW-DF2": 0.66, "PBE0-D3(BJ)": 0.68}, {"member": "organosilicate glass (SiCOH) with CH₂ as a quarter of its bridges", "r²SCAN+rVV10": 0.81, "r²SCAN": 0.9, "rev-vdW-DF2": 0.74, "PBE0-D3(BJ)": 0.73}, {"member": "organosilicate glass (SiCOH) with one methyl group to each Si", "r²SCAN+rVV10": 0.81, "r²SCAN": 0.88, "rev-vdW-DF2": 0.71, "PBE0-D3(BJ)": 0.71}, {"member": "organosilicate glass (SiCOH) with one methyl group to three Si", "r²SCAN+rVV10": 0.7, "r²SCAN": 0.8, "rev-vdW-DF2": 0.64, "PBE0-D3(BJ)": 0.58}, {"member": "organosilicate glass (SiCOH) with two methyl groups to three Si", "r²SCAN+rVV10": 0.84, "r²SCAN": 0.93, "rev-vdW-DF2": 0.8, "PBE0-D3(BJ)": 0.76}, {"member": "phosphosilicate glass with one P to eight Si", "r²SCAN+rVV10": 0.51, "r²SCAN": 0.62, "rev-vdW-DF2": 0.66, "PBE0-D3(BJ)": 0.41}, {"member": "porous organosilicate glass (SiCOH) with two methyl groups to three Si", "r²SCAN+rVV10": 0.95, "r²SCAN": 0.94, "rev-vdW-DF2": 0.9, "PBE0-D3(BJ)": 0.87}], "agreement": {"margin": 0.1, "all methods": {"on_each_member's_sign": {"agree": 22, "disagree": 1, "too_close_to_tell": 4}, "on_each_pair's_order": {"agree": 243, "disagree": 3, "too_close_to_tell": 105}}, "r²SCAN against r²SCAN+rVV10": {"on_each_member's_sign": {"agree": 23, "disagree": 0, "too_close_to_tell": 4}, "on_each_pair's_order": {"agree": 283, "disagree": 0, "too_close_to_tell": 68}, "mean_difference": 0.097, "mean_absolute_difference_as_percent_of_the_mean_size": 22.0, "mean_absolute_difference_in_changes_between_members_as_percent_of_their_mean_size": 7.9}, "rev-vdW-DF2 against r²SCAN+rVV10": {"on_each_member's_sign": {"agree": 23, "disagree": 0, "too_close_to_tell": 4}, "on_each_pair's_order": {"agree": 260, "disagree": 1, "too_close_to_tell": 90}, "mean_difference": 0.0341, "mean_absolute_difference_as_percent_of_the_mean_size": 18.3, "mean_absolute_difference_in_changes_between_members_as_percent_of_their_mean_size": 29.3}, "PBE0-D3(BJ) against r²SCAN+rVV10": {"on_each_member's_sign": {"agree": 23, "disagree": 0, "too_close_to_tell": 4}, "on_each_pair's_order": {"agree": 280, "disagree": 0, "too_close_to_tell": 71}, "mean_difference": -0.101, "mean_absolute_difference_as_percent_of_the_mean_size": 23.4, "mean_absolute_difference_in_changes_between_members_as_percent_of_their_mean_size": 16.5}}}, {"quantity": "a typical top over the free gas, in eV", "methods_and_checks": ["Plane-wave PAW DFT in VASP 6.6.1, at Γ, in periodic amorphous cells with no surface, which a learned potential quenched or annealed and DFT relaxed. The learned potential PET-MAD searched the bonds, and r²SCAN+rVV10 repeated a few. The other methods are single points at its structures. A molecule H–Y splits across a bond M–X, to give M–Y and X–H. It reacts, with no second one to help it, and energies have no zero-point term. A top is a path's highest saddle, and its barrier counts from the lowest minimum found before it, inside the film. A lowest value is among the few bonds that DFT repeated, and a typical one is a mean over about three near the potential's median. Energies over the free gas include the strain of making room in a cell of fixed volume, which a surface would spare, and which can outweigh the bonds' own energies in a dense film or for a large molecule. At a metal, Y usually ends among several cations, of which M is only one and needn't be the nearest, so a film's different bonds can give much the same products. In a silicate X may have no second Si, so that the reaction there cuts no bridge between two Si. These reactions missed our thin check against measurements: the lowest energies of reaction were about 1.1 eV (530%) too low, the measured ones lay between our lowest and typical ones, and one of three orders was wrong. In small molecules all four functionals put such tops about 0.2 eV (15%) under CCSD(T)'s, so their agreement doesn't bound the error. A typical value is also unsure by about 0.2 eV (11 to 27%), from the choice of bonds. In films with a metal, a harder search moved values by up to 0.4 eV (about half their size), and a large molecule's typical ones by far more."], "members": [{"member": "amorphous Al₂SiO₅", "note": "It's over 3 bonds. M and X stay bonded at 1 of them.", "r²SCAN+rVV10": 2.71, "r²SCAN": 2.81, "rev-vdW-DF2": 2.7, "PBE0-D3(BJ)": 2.62}, {"member": "amorphous HfSiO₄", "note": "It's over 3 bonds. M and X stay bonded at 1 of them. A doubt at one of them: The path's stretches weren't all joined by saddles' own descents, so it may have a further hump. A doubt at one of them: The path's stretches weren't all joined by saddles' own descents, so it may have a further hump.", "r²SCAN+rVV10": 2.56, "r²SCAN": 2.69, "rev-vdW-DF2": 2.51, "PBE0-D3(BJ)": 2.55}, {"member": "amorphous Hf₂Si₂O₅N₂", "note": "It's over 3 bonds. M and X stay bonded at 2 of them. A doubt at one of them: The path's stretches weren't all joined by saddles' own descents, so it may have a further hump. ", "r²SCAN+rVV10": 2.58, "r²SCAN": 2.71, "rev-vdW-DF2": 2.59, "PBE0-D3(BJ)": 2.42}, {"member": "amorphous La₂Si₂O₇", "note": "It's over 3 bonds. M and X stay bonded at 2 of them.", "r²SCAN+rVV10": 2.51, "r²SCAN": 2.64, "rev-vdW-DF2": 2.49, "PBE0-D3(BJ)": 2.41}, {"member": "amorphous MgSiO₃", "note": "It's over 3 bonds. A doubt at one of them: The path's stretches weren't all joined by saddles' own descents, so it may have a further hump. A doubt at one of them: The path's own end is only 0.12 eV under its top, so the way on to the products' lowest form may pass higher.", "r²SCAN+rVV10": 2.5, "r²SCAN": 2.62, "rev-vdW-DF2": 2.52, "PBE0-D3(BJ)": 2.43}, {"member": "amorphous SiOCN with 11% H", "note": "It's over 3 bonds. M and X stay bonded at 2 of them.", "r²SCAN+rVV10": 2.8, "r²SCAN": 2.91, "rev-vdW-DF2": 2.75, "PBE0-D3(BJ)": 2.71}, {"member": "amorphous SiO₂", "note": "It's over 3 bonds.", "r²SCAN+rVV10": 2.64, "r²SCAN": 2.74, "rev-vdW-DF2": 2.57, "PBE0-D3(BJ)": 2.61}, {"member": "amorphous SiO₂ of low density", "note": "It's over 3 bonds. M and X stay bonded at 1 of them.", "r²SCAN+rVV10": 2.55, "r²SCAN": 2.65, "rev-vdW-DF2": 2.52, "PBE0-D3(BJ)": 2.5}, {"member": "amorphous SiO₂ of ordinary density, built by bond switching", "note": "It's over 3 bonds.", "r²SCAN+rVV10": 2.68, "r²SCAN": 2.78, "rev-vdW-DF2": 2.62, "PBE0-D3(BJ)": 2.63}, {"member": "amorphous SiO₂ with one OH group to six Si", "note": "It's over 3 bonds.", "r²SCAN+rVV10": 2.64, "r²SCAN": 2.73, "rev-vdW-DF2": 2.45, "PBE0-D3(BJ)": 2.58}, {"member": "amorphous SiOₓ with x = 1.5", "note": "It's over 3 bonds. M and X stay bonded at 1 of them. A doubt at one of them: The path's own end is only 0.20 eV under its top, so the way on to the products' lowest form may pass higher.", "r²SCAN+rVV10": 2.65, "r²SCAN": 2.75, "rev-vdW-DF2": 2.59, "PBE0-D3(BJ)": 2.59}, {"member": "amorphous SiOₓ with x = 1.75", "note": "It's over 3 bonds.", "r²SCAN+rVV10": 2.76, "r²SCAN": 2.86, "rev-vdW-DF2": 2.69, "PBE0-D3(BJ)": 2.7}, {"member": "amorphous Si₂N₂O", "note": "It's over 3 bonds. M and X stay bonded at 1 of them.", "r²SCAN+rVV10": 2.96, "r²SCAN": 3.08, "rev-vdW-DF2": 2.91, "PBE0-D3(BJ)": 2.83}, {"member": "amorphous Si₄O₅N₂", "note": "It's over 3 bonds. M and X stay bonded at 1 of them.", "r²SCAN+rVV10": 2.65, "r²SCAN": 2.76, "rev-vdW-DF2": 2.57, "PBE0-D3(BJ)": 2.57}, {"member": "amorphous Zn₂SiO₄", "note": "It's over 3 bonds. The potential found a path of this reaction's own at only 12 of 24 random bonds. M and X stay bonded at 2 of them. A doubt at one of them: The path's stretches weren't all joined by saddles' own descents, so it may have a further hump. The path's own end is only 0.20 eV under its top, so the way on to the products' lowest form may pass higher.", "r²SCAN+rVV10": 1.99, "r²SCAN": 2.12, "rev-vdW-DF2": 1.95, "PBE0-D3(BJ)": 1.95}, {"member": "amorphous ZrSiO₄", "note": "It's over 3 bonds. M and X stay bonded at 1 of them.", "r²SCAN+rVV10": 2.45, "r²SCAN": 2.58, "rev-vdW-DF2": 2.37, "PBE0-D3(BJ)": 2.43}, {"member": "amorphous silicon oxycarbide with 9% C and no H", "note": "It's over 3 bonds. M and X stay bonded at 2 of them.", "r²SCAN+rVV10": 2.48, "r²SCAN": 2.58, "rev-vdW-DF2": 2.45, "PBE0-D3(BJ)": 2.42}, {"member": "borophosphosilicate glass with three B and two P to 14 Si", "note": "It's over 3 bonds. A doubt at one of them: The path's stretches weren't all joined by saddles' own descents, so it may have a further hump.", "r²SCAN+rVV10": 2.65, "r²SCAN": 2.75, "rev-vdW-DF2": 2.6, "PBE0-D3(BJ)": 2.59}, {"member": "borosilicate glass with four B to 15 Si", "note": "It's over 3 bonds.", "r²SCAN+rVV10": 2.65, "r²SCAN": 2.75, "rev-vdW-DF2": 2.59, "PBE0-D3(BJ)": 2.62}, {"member": "densified amorphous SiO₂", "note": "It's over 3 bonds. A doubt at one of them: The path's stretches weren't all joined by saddles' own descents, so it may have a further hump.", "r²SCAN+rVV10": 2.72, "r²SCAN": 2.84, "rev-vdW-DF2": 2.67, "PBE0-D3(BJ)": 2.68}, {"member": "fluorosilicate glass (SiOF) with 7% F", "note": "It's over 3 bonds. A doubt at one of them: The path's stretches weren't all joined by saddles' own descents, so it may have a further hump.", "r²SCAN+rVV10": 2.65, "r²SCAN": 2.74, "rev-vdW-DF2": 2.57, "PBE0-D3(BJ)": 2.6}, {"member": "organosilicate glass (SiCOH) with CH₂ as a quarter of its bridges", "note": "It's over 3 bonds.", "r²SCAN+rVV10": 2.8, "r²SCAN": 2.9, "rev-vdW-DF2": 2.7, "PBE0-D3(BJ)": 2.76}, {"member": "organosilicate glass (SiCOH) with one methyl group to each Si", "note": "It's over 3 bonds.", "r²SCAN+rVV10": 2.68, "r²SCAN": 2.77, "rev-vdW-DF2": 2.6, "PBE0-D3(BJ)": 2.65}, {"member": "organosilicate glass (SiCOH) with one methyl group to three Si", "note": "It's over 3 bonds.", "r²SCAN+rVV10": 2.64, "r²SCAN": 2.73, "rev-vdW-DF2": 2.56, "PBE0-D3(BJ)": 2.59}, {"member": "organosilicate glass (SiCOH) with two methyl groups to three Si", "note": "It's over 3 bonds.", "r²SCAN+rVV10": 2.71, "r²SCAN": 2.81, "rev-vdW-DF2": 2.62, "PBE0-D3(BJ)": 2.66}, {"member": "phosphosilicate glass with one P to eight Si", "note": "It's over 3 bonds.", "r²SCAN+rVV10": 2.7, "r²SCAN": 2.8, "rev-vdW-DF2": 2.59, "PBE0-D3(BJ)": 2.68}, {"member": "porous organosilicate glass (SiCOH) with two methyl groups to three Si", "note": "It's over 3 bonds.", "r²SCAN+rVV10": 2.71, "r²SCAN": 2.8, "rev-vdW-DF2": 2.63, "PBE0-D3(BJ)": 2.68}], "agreement": {"margin": 0.1, "all methods": {"on_each_member's_sign": {"agree": 27, "disagree": 0}, "on_each_pair's_order": {"agree": 130, "disagree": 1, "too_close_to_tell": 220}}, "r²SCAN against r²SCAN+rVV10": {"on_each_member's_sign": {"agree": 27, "disagree": 0}, "on_each_pair's_order": {"agree": 170, "disagree": 0, "too_close_to_tell": 181}, "mean_difference": 0.107, "mean_absolute_difference_as_percent_of_the_mean_size": 4.1, "mean_absolute_difference_in_changes_between_members_as_percent_of_their_mean_size": 9.5}, "rev-vdW-DF2 against r²SCAN+rVV10": {"on_each_member's_sign": {"agree": 27, "disagree": 0}, "on_each_pair's_order": {"agree": 142, "disagree": 0, "too_close_to_tell": 209}, "mean_difference": -0.0607, "mean_absolute_difference_as_percent_of_the_mean_size": 2.4, "mean_absolute_difference_in_changes_between_members_as_percent_of_their_mean_size": 26.4}, "PBE0-D3(BJ) against r²SCAN+rVV10": {"on_each_member's_sign": {"agree": 27, "disagree": 0}, "on_each_pair's_order": {"agree": 169, "disagree": 0, "too_close_to_tell": 182}, "mean_difference": -0.0578, "mean_absolute_difference_as_percent_of_the_mean_size": 2.2, "mean_absolute_difference_in_changes_between_members_as_percent_of_their_mean_size": 22.2}}}, {"quantity": "a typical barrier, in eV", "methods_and_checks": ["Plane-wave PAW DFT in VASP 6.6.1, at Γ, in periodic amorphous cells with no surface, which a learned potential quenched or annealed and DFT relaxed. The learned potential PET-MAD searched the bonds, and r²SCAN+rVV10 repeated a few. The other methods are single points at its structures. A molecule H–Y splits across a bond M–X, to give M–Y and X–H. It reacts, with no second one to help it, and energies have no zero-point term. A top is a path's highest saddle, and its barrier counts from the lowest minimum found before it, inside the film. A lowest value is among the few bonds that DFT repeated, and a typical one is a mean over about three near the potential's median. Energies over the free gas include the strain of making room in a cell of fixed volume, which a surface would spare, and which can outweigh the bonds' own energies in a dense film or for a large molecule. At a metal, Y usually ends among several cations, of which M is only one and needn't be the nearest, so a film's different bonds can give much the same products. In a silicate X may have no second Si, so that the reaction there cuts no bridge between two Si. These reactions missed our thin check against measurements: the lowest energies of reaction were about 1.1 eV (530%) too low, the measured ones lay between our lowest and typical ones, and one of three orders was wrong. In small molecules all four functionals put such tops about 0.2 eV (15%) under CCSD(T)'s, so their agreement doesn't bound the error. A typical value is also unsure by about 0.2 eV (11 to 27%), from the choice of bonds. In films with a metal, a harder search moved values by up to 0.4 eV (about half their size), and a large molecule's typical ones by far more."], "members": [{"member": "amorphous Al₂SiO₅", "note": "It's over 3 bonds. M and X stay bonded at 1 of them.", "r²SCAN+rVV10": 2.66, "r²SCAN": 2.65, "rev-vdW-DF2": 2.59, "PBE0-D3(BJ)": 2.61}, {"member": "amorphous HfSiO₄", "note": "It's over 3 bonds. M and X stay bonded at 1 of them. A doubt at one of them: The path's stretches weren't all joined by saddles' own descents, so it may have a further hump. A doubt at one of them: The path's stretches weren't all joined by saddles' own descents, so it may have a further hump.", "r²SCAN+rVV10": 2.63, "r²SCAN": 2.65, "rev-vdW-DF2": 2.55, "PBE0-D3(BJ)": 2.65}, {"member": "amorphous Hf₂Si₂O₅N₂", "note": "It's over 3 bonds. M and X stay bonded at 2 of them. A doubt at one of them: The path's stretches weren't all joined by saddles' own descents, so it may have a further hump. ", "r²SCAN+rVV10": 2.45, "r²SCAN": 2.45, "rev-vdW-DF2": 2.42, "PBE0-D3(BJ)": 2.33}, {"member": "amorphous La₂Si₂O₇", "note": "It's over 3 bonds. M and X stay bonded at 2 of them.", "r²SCAN+rVV10": 2.05, "r²SCAN": 2.06, "rev-vdW-DF2": 1.96, "PBE0-D3(BJ)": 1.98}, {"member": "amorphous MgSiO₃", "note": "It's over 3 bonds. A doubt at one of them: The path's stretches weren't all joined by saddles' own descents, so it may have a further hump. A doubt at one of them: The path's own end is only 0.12 eV under its top, so the way on to the products' lowest form may pass higher.", "r²SCAN+rVV10": 2.06, "r²SCAN": 2.07, "rev-vdW-DF2": 1.98, "PBE0-D3(BJ)": 2.05}, {"member": "amorphous SiOCN with 11% H", "note": "It's over 3 bonds. M and X stay bonded at 2 of them.", "r²SCAN+rVV10": 2.8, "r²SCAN": 2.82, "rev-vdW-DF2": 2.73, "PBE0-D3(BJ)": 2.75}, {"member": "amorphous SiO₂", "note": "It's over 3 bonds.", "r²SCAN+rVV10": 2.74, "r²SCAN": 2.76, "rev-vdW-DF2": 2.66, "PBE0-D3(BJ)": 2.73}, {"member": "amorphous SiO₂ of low density", "note": "It's over 3 bonds. M and X stay bonded at 1 of them.", "r²SCAN+rVV10": 2.64, "r²SCAN": 2.64, "rev-vdW-DF2": 2.59, "PBE0-D3(BJ)": 2.6}, {"member": "amorphous SiO₂ of ordinary density, built by bond switching", "note": "It's over 3 bonds.", "r²SCAN+rVV10": 2.7, "r²SCAN": 2.71, "rev-vdW-DF2": 2.61, "PBE0-D3(BJ)": 2.67}, {"member": "amorphous SiO₂ with one OH group to six Si", "note": "It's over 3 bonds.", "r²SCAN+rVV10": 2.53, "r²SCAN": 2.54, "rev-vdW-DF2": 2.35, "PBE0-D3(BJ)": 2.51}, {"member": "amorphous SiOₓ with x = 1.5", "note": "It's over 3 bonds. M and X stay bonded at 1 of them. A doubt at one of them: The path's own end is only 0.20 eV under its top, so the way on to the products' lowest form may pass higher.", "r²SCAN+rVV10": 2.63, "r²SCAN": 2.63, "rev-vdW-DF2": 2.53, "PBE0-D3(BJ)": 2.58}, {"member": "amorphous SiOₓ with x = 1.75", "note": "It's over 3 bonds.", "r²SCAN+rVV10": 2.7, "r²SCAN": 2.71, "rev-vdW-DF2": 2.6, "PBE0-D3(BJ)": 2.67}, {"member": "amorphous Si₂N₂O", "note": "It's over 3 bonds. M and X stay bonded at 1 of them.", "r²SCAN+rVV10": 2.79, "r²SCAN": 2.79, "rev-vdW-DF2": 2.71, "PBE0-D3(BJ)": 2.73}, {"member": "amorphous Si₄O₅N₂", "note": "It's over 3 bonds. M and X stay bonded at 1 of them.", "r²SCAN+rVV10": 2.68, "r²SCAN": 2.68, "rev-vdW-DF2": 2.58, "PBE0-D3(BJ)": 2.62}, {"member": "amorphous Zn₂SiO₄", "note": "It's over 3 bonds. The potential found a path of this reaction's own at only 12 of 24 random bonds. M and X stay bonded at 2 of them. A doubt at one of them: The path's stretches weren't all joined by saddles' own descents, so it may have a further hump. The path's own end is only 0.20 eV under its top, so the way on to the products' lowest form may pass higher.", "r²SCAN+rVV10": 1.99, "r²SCAN": 2.0, "rev-vdW-DF2": 1.85, "PBE0-D3(BJ)": 1.94}, {"member": "amorphous ZrSiO₄", "note": "It's over 3 bonds. M and X stay bonded at 1 of them.", "r²SCAN+rVV10": 2.35, "r²SCAN": 2.36, "rev-vdW-DF2": 2.18, "PBE0-D3(BJ)": 2.37}, {"member": "amorphous silicon oxycarbide with 9% C and no H", "note": "It's over 3 bonds. M and X stay bonded at 2 of them.", "r²SCAN+rVV10": 2.41, "r²SCAN": 2.4, "rev-vdW-DF2": 2.33, "PBE0-D3(BJ)": 2.36}, {"member": "borophosphosilicate glass with three B and two P to 14 Si", "note": "It's over 3 bonds. A doubt at one of them: The path's stretches weren't all joined by saddles' own descents, so it may have a further hump.", "r²SCAN+rVV10": 2.58, "r²SCAN": 2.58, "rev-vdW-DF2": 2.49, "PBE0-D3(BJ)": 2.54}, {"member": "borosilicate glass with four B to 15 Si", "note": "It's over 3 bonds.", "r²SCAN+rVV10": 2.68, "r²SCAN": 2.7, "rev-vdW-DF2": 2.59, "PBE0-D3(BJ)": 2.66}, {"member": "densified amorphous SiO₂", "note": "It's over 3 bonds. A doubt at one of them: The path's stretches weren't all joined by saddles' own descents, so it may have a further hump.", "r²SCAN+rVV10": 2.59, "r²SCAN": 2.6, "rev-vdW-DF2": 2.49, "PBE0-D3(BJ)": 2.54}, {"member": "fluorosilicate glass (SiOF) with 7% F", "note": "It's over 3 bonds. A doubt at one of them: The path's stretches weren't all joined by saddles' own descents, so it may have a further hump.", "r²SCAN+rVV10": 2.77, "r²SCAN": 2.79, "rev-vdW-DF2": 2.72, "PBE0-D3(BJ)": 2.75}, {"member": "organosilicate glass (SiCOH) with CH₂ as a quarter of its bridges", "note": "It's over 3 bonds.", "r²SCAN+rVV10": 2.87, "r²SCAN": 2.9, "rev-vdW-DF2": 2.78, "PBE0-D3(BJ)": 2.86}, {"member": "organosilicate glass (SiCOH) with one methyl group to each Si", "note": "It's over 3 bonds.", "r²SCAN+rVV10": 2.62, "r²SCAN": 2.63, "rev-vdW-DF2": 2.53, "PBE0-D3(BJ)": 2.61}, {"member": "organosilicate glass (SiCOH) with one methyl group to three Si", "note": "It's over 3 bonds.", "r²SCAN+rVV10": 2.72, "r²SCAN": 2.75, "rev-vdW-DF2": 2.64, "PBE0-D3(BJ)": 2.7}, {"member": "organosilicate glass (SiCOH) with two methyl groups to three Si", "note": "It's over 3 bonds.", "r²SCAN+rVV10": 2.79, "r²SCAN": 2.81, "rev-vdW-DF2": 2.71, "PBE0-D3(BJ)": 2.76}, {"member": "phosphosilicate glass with one P to eight Si", "note": "It's over 3 bonds.", "r²SCAN+rVV10": 2.7, "r²SCAN": 2.71, "rev-vdW-DF2": 2.57, "PBE0-D3(BJ)": 2.69}, {"member": "porous organosilicate glass (SiCOH) with two methyl groups to three Si", "note": "It's over 3 bonds.", "r²SCAN+rVV10": 2.78, "r²SCAN": 2.82, "rev-vdW-DF2": 2.72, "PBE0-D3(BJ)": 2.78}], "agreement": {"margin": 0.1, "all methods": {"on_each_member's_sign": {"agree": 27, "disagree": 0}, "on_each_pair's_order": {"agree": 203, "disagree": 0, "too_close_to_tell": 148}}, "r²SCAN against r²SCAN+rVV10": {"on_each_member's_sign": {"agree": 27, "disagree": 0}, "on_each_pair's_order": {"agree": 215, "disagree": 0, "too_close_to_tell": 136}, "mean_difference": 0.0111, "mean_absolute_difference_as_percent_of_the_mean_size": 0.5, "mean_absolute_difference_in_changes_between_members_as_percent_of_their_mean_size": 5.5}, "rev-vdW-DF2 against r²SCAN+rVV10": {"on_each_member's_sign": {"agree": 27, "disagree": 0}, "on_each_pair's_order": {"agree": 212, "disagree": 0, "too_close_to_tell": 139}, "mean_difference": -0.0907, "mean_absolute_difference_as_percent_of_the_mean_size": 3.5, "mean_absolute_difference_in_changes_between_members_as_percent_of_their_mean_size": 14.2}, "PBE0-D3(BJ) against r²SCAN+rVV10": {"on_each_member's_sign": {"agree": 27, "disagree": 0}, "on_each_pair's_order": {"agree": 208, "disagree": 0, "too_close_to_tell": 143}, "mean_difference": -0.0322, "mean_absolute_difference_as_percent_of_the_mean_size": 1.4, "mean_absolute_difference_in_changes_between_members_as_percent_of_their_mean_size": 13.3}}}, {"quantity": "a typical energy of reaction, in eV", "methods_and_checks": ["Plane-wave PAW DFT in VASP 6.6.1, at Γ, in periodic amorphous cells with no surface, which a learned potential quenched or annealed and DFT relaxed. The learned potential PET-MAD searched the bonds, and r²SCAN+rVV10 repeated a few. The other methods are single points at its structures. A molecule H–Y splits across a bond M–X, to give M–Y and X–H. It reacts, with no second one to help it, and energies have no zero-point term. A top is a path's highest saddle, and its barrier counts from the lowest minimum found before it, inside the film. A lowest value is among the few bonds that DFT repeated, and a typical one is a mean over about three near the potential's median. Energies over the free gas include the strain of making room in a cell of fixed volume, which a surface would spare, and which can outweigh the bonds' own energies in a dense film or for a large molecule. At a metal, Y usually ends among several cations, of which M is only one and needn't be the nearest, so a film's different bonds can give much the same products. In a silicate X may have no second Si, so that the reaction there cuts no bridge between two Si. These reactions missed our thin check against measurements: the lowest energies of reaction were about 1.1 eV (530%) too low, the measured ones lay between our lowest and typical ones, and one of three orders was wrong. In small molecules all four functionals put such tops about 0.2 eV (15%) under CCSD(T)'s, so their agreement doesn't bound the error. A typical value is also unsure by about 0.2 eV (11 to 27%), from the choice of bonds. In films with a metal, a harder search moved values by up to 0.4 eV (about half their size), and a large molecule's typical ones by far more."], "members": [{"member": "amorphous Al₂SiO₅", "note": "It's over 3 bonds. M and X stay bonded at 1 of them.", "r²SCAN+rVV10": 1.53, "r²SCAN": 1.66, "rev-vdW-DF2": 1.44, "PBE0-D3(BJ)": 1.43}, {"member": "amorphous HfSiO₄", "note": "It's over 3 bonds. M and X stay bonded at 1 of them.", "r²SCAN+rVV10": 1.5, "r²SCAN": 1.62, "rev-vdW-DF2": 1.45, "PBE0-D3(BJ)": 1.42}, {"member": "amorphous Hf₂Si₂O₅N₂", "note": "It's over 3 bonds. M and X stay bonded at 2 of them.", "r²SCAN+rVV10": 1.61, "r²SCAN": 1.76, "rev-vdW-DF2": 1.6, "PBE0-D3(BJ)": 1.54}, {"member": "amorphous La₂Si₂O₇", "note": "It's over 3 bonds. M and X stay bonded at 2 of them.", "r²SCAN+rVV10": 1.57, "r²SCAN": 1.69, "rev-vdW-DF2": 1.53, "PBE0-D3(BJ)": 1.45}, {"member": "amorphous MgSiO₃", "note": "It's over 3 bonds.", "r²SCAN+rVV10": 1.73, "r²SCAN": 1.84, "rev-vdW-DF2": 1.78, "PBE0-D3(BJ)": 1.59}, {"member": "amorphous SiOCN with 11% H", "note": "It's over 3 bonds. M and X stay bonded at 2 of them.", "r²SCAN+rVV10": 1.99, "r²SCAN": 2.09, "rev-vdW-DF2": 1.97, "PBE0-D3(BJ)": 1.84}, {"member": "amorphous SiO₂", "note": "It's over 3 bonds.", "r²SCAN+rVV10": 1.5, "r²SCAN": 1.61, "rev-vdW-DF2": 1.48, "PBE0-D3(BJ)": 1.41}, {"member": "amorphous SiO₂ of low density", "note": "It's over 3 bonds. M and X stay bonded at 1 of them.", "r²SCAN+rVV10": 1.69, "r²SCAN": 1.78, "rev-vdW-DF2": 1.65, "PBE0-D3(BJ)": 1.59}, {"member": "amorphous SiO₂ of ordinary density, built by bond switching", "note": "It's over 3 bonds.", "r²SCAN+rVV10": 1.59, "r²SCAN": 1.69, "rev-vdW-DF2": 1.56, "PBE0-D3(BJ)": 1.47}, {"member": "amorphous SiO₂ with one OH group to six Si", "note": "It's over 3 bonds.", "r²SCAN+rVV10": 1.38, "r²SCAN": 1.47, "rev-vdW-DF2": 1.2, "PBE0-D3(BJ)": 1.28}, {"member": "amorphous SiOₓ with x = 1.5", "note": "It's over 3 bonds. M and X stay bonded at 1 of them.", "r²SCAN+rVV10": 1.67, "r²SCAN": 1.77, "rev-vdW-DF2": 1.61, "PBE0-D3(BJ)": 1.58}, {"member": "amorphous SiOₓ with x = 1.75", "note": "It's over 3 bonds.", "r²SCAN+rVV10": 1.72, "r²SCAN": 1.82, "rev-vdW-DF2": 1.67, "PBE0-D3(BJ)": 1.63}, {"member": "amorphous Si₂N₂O", "note": "It's over 3 bonds. M and X stay bonded at 1 of them.", "r²SCAN+rVV10": 2.08, "r²SCAN": 2.21, "rev-vdW-DF2": 2.03, "PBE0-D3(BJ)": 1.91}, {"member": "amorphous Si₄O₅N₂", "note": "It's over 3 bonds. M and X stay bonded at 1 of them.", "r²SCAN+rVV10": 2.04, "r²SCAN": 2.15, "rev-vdW-DF2": 1.93, "PBE0-D3(BJ)": 1.95}, {"member": "amorphous Zn₂SiO₄", "note": "It's over 3 bonds. The potential found a path of this reaction's own at only 12 of 24 random bonds. M and X stay bonded at 2 of them.", "r²SCAN+rVV10": 1.14, "r²SCAN": 1.27, "rev-vdW-DF2": 1.17, "PBE0-D3(BJ)": 1.08}, {"member": "amorphous ZrSiO₄", "note": "It's over 3 bonds. M and X stay bonded at 1 of them.", "r²SCAN+rVV10": 1.84, "r²SCAN": 1.96, "rev-vdW-DF2": 1.83, "PBE0-D3(BJ)": 1.73}, {"member": "amorphous silicon oxycarbide with 9% C and no H", "note": "It's over 3 bonds. M and X stay bonded at 2 of them.", "r²SCAN+rVV10": 1.59, "r²SCAN": 1.68, "rev-vdW-DF2": 1.57, "PBE0-D3(BJ)": 1.46}, {"member": "borophosphosilicate glass with three B and two P to 14 Si", "note": "It's over 3 bonds.", "r²SCAN+rVV10": 1.32, "r²SCAN": 1.44, "rev-vdW-DF2": 1.22, "PBE0-D3(BJ)": 1.26}, {"member": "borosilicate glass with four B to 15 Si", "note": "It's over 3 bonds.", "r²SCAN+rVV10": 1.39, "r²SCAN": 1.48, "rev-vdW-DF2": 1.36, "PBE0-D3(BJ)": 1.3}, {"member": "densified amorphous SiO₂", "note": "It's over 3 bonds.", "r²SCAN+rVV10": 1.86, "r²SCAN": 1.98, "rev-vdW-DF2": 1.8, "PBE0-D3(BJ)": 1.78}, {"member": "fluorosilicate glass (SiOF) with 7% F", "note": "It's over 3 bonds.", "r²SCAN+rVV10": 1.21, "r²SCAN": 1.3, "rev-vdW-DF2": 1.14, "PBE0-D3(BJ)": 1.12}, {"member": "organosilicate glass (SiCOH) with CH₂ as a quarter of its bridges", "note": "It's over 3 bonds.", "r²SCAN+rVV10": 1.78, "r²SCAN": 1.88, "rev-vdW-DF2": 1.7, "PBE0-D3(BJ)": 1.69}, {"member": "organosilicate glass (SiCOH) with one methyl group to each Si", "note": "It's over 3 bonds.", "r²SCAN+rVV10": 1.22, "r²SCAN": 1.3, "rev-vdW-DF2": 1.19, "PBE0-D3(BJ)": 1.13}, {"member": "organosilicate glass (SiCOH) with one methyl group to three Si", "note": "It's over 3 bonds.", "r²SCAN+rVV10": 1.4, "r²SCAN": 1.49, "rev-vdW-DF2": 1.31, "PBE0-D3(BJ)": 1.3}, {"member": "organosilicate glass (SiCOH) with two methyl groups to three Si", "note": "It's over 3 bonds.", "r²SCAN+rVV10": 1.21, "r²SCAN": 1.3, "rev-vdW-DF2": 1.15, "PBE0-D3(BJ)": 1.11}, {"member": "phosphosilicate glass with one P to eight Si", "note": "It's over 3 bonds.", "r²SCAN+rVV10": 1.32, "r²SCAN": 1.42, "rev-vdW-DF2": 1.21, "PBE0-D3(BJ)": 1.24}, {"member": "porous organosilicate glass (SiCOH) with two methyl groups to three Si", "note": "It's over 3 bonds.", "r²SCAN+rVV10": 1.26, "r²SCAN": 1.31, "rev-vdW-DF2": 1.22, "PBE0-D3(BJ)": 1.17}], "agreement": {"margin": 0.1, "all methods": {"on_each_member's_sign": {"agree": 27, "disagree": 0}, "on_each_pair's_order": {"agree": 259, "disagree": 0, "too_close_to_tell": 92}}, "r²SCAN against r²SCAN+rVV10": {"on_each_member's_sign": {"agree": 27, "disagree": 0}, "on_each_pair's_order": {"agree": 281, "disagree": 0, "too_close_to_tell": 70}, "mean_difference": 0.105, "mean_absolute_difference_as_percent_of_the_mean_size": 6.7, "mean_absolute_difference_in_changes_between_members_as_percent_of_their_mean_size": 7.2}, "rev-vdW-DF2 against r²SCAN+rVV10": {"on_each_member's_sign": {"agree": 27, "disagree": 0}, "on_each_pair's_order": {"agree": 263, "disagree": 0, "too_close_to_tell": 88}, "mean_difference": -0.0507, "mean_absolute_difference_as_percent_of_the_mean_size": 3.6, "mean_absolute_difference_in_changes_between_members_as_percent_of_their_mean_size": 16.4}, "PBE0-D3(BJ) against r²SCAN+rVV10": {"on_each_member's_sign": {"agree": 27, "disagree": 0}, "on_each_pair's_order": {"agree": 280, "disagree": 0, "too_close_to_tell": 71}, "mean_difference": -0.0993, "mean_absolute_difference_as_percent_of_the_mean_size": 6.4, "mean_absolute_difference_in_changes_between_members_as_percent_of_their_mean_size": 8.9}}}]}